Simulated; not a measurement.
{"formula": "Hf2TiPd4Sb4", "space_group": "I-42m", "property": "relaxed structure and formation energy", "method": {"name": "r²SCAN", "program": "dft", "known_error": "On compounds other than oxides and halides in our tests, it missed measured formation enthalpies by 0.06 eV per atom and volumes by 1.6% on average. Its competing phases and elements may have used one too. Put on one zero, their energies agreed within 0.13 meV per atom in nine of ten, but about one magnetic run in fifty ended in another state."}, "notes": ["A learned potential took the relaxation's first steps, and DFT finished it. No distortion of lower symmetry was looked for, except any that an order of spins or orbitals brings, so the crystal may be unstable against one.", "The values with spin–orbit coupling rest on a further run, with no atom moved. All the others leave it out.", "The hull is built from a list of measured and predicted phases of these elements, in the same method. Most of those were relaxed by a learned potential and then loosely by DFT, which in a few left the potential's cell as it was.", "In our tests the cohesive energies of 22 transition metals missed by 0.4 eV per atom on average, and a compound carries its elements' errors in proportion.", "A label such as Sb1 counts that element's sites, in the structure's order.", "Our list of phases has no other structure of this formula, so none was compared."], "caution": "Some of these results are doubtful; see the notes after them.", "structure": {"cell": {"a": 6.278, "c": 12.354}, "sites": [["Hf", "4d", 0, 0.5, 0.25], ["Ti", "2a", 0, 0, 0], ["Pd", "8i", 0.2343, 0.2343, 0.1268], ["Sb", "4c", 0, 0.5, 0], ["Sb", "4e", 0, 0, 0.2635]], "relaxed_in": "r²SCAN", "before_relaxation": {"source": "a calculated one from the Open Quantum Materials Database", "space_group": "I-42m", "cell": {"a": 6.28, "c": 12.404}, "sites": [["Hf", "4d", 0, 0.5, 0.25], ["Ti", "2a", 0, 0, 0], ["Pd", "8i", 0.2349, 0.2349, 0.1262], ["Sb", "4c", 0, 0.5, 0], ["Sb", "4e", 0, 0, 0.2635]]}}, "values": {"formation_energy_eV_per_atom": -0.717, "energy_above_hull_meV_per_atom": 4, "cohesive_energy_eV_per_atom": 4.72, "band_gap_eV": 0.7, "gap_is_direct": false, "least_direct_gap_eV": 0.86, "density_g_per_cm3": 8.99, "volume_Å3_per_atom": 22.13, "magnetic_order": "none", "formation_energy_with_spin_orbit_eV_per_atom": -0.713, "band_gap_with_spin_orbit_eV": 0.71, "least_direct_gap_with_spin_orbit_eV": 0.84, "dimensions_of_bonding": 3, "is_polar": false, "nearest_neighbours_Å": {"Ti–Pd": 2.6, "Pd–Sb": 2.68, "Hf–Pd": 2.69}, "neighbours": {"Hf": "4 Pd at 2.69 Å and 6 Sb (2 at 3.09 and 4 at 3.14 Å)", "Ti": "4 Pd at 2.60 Å and 6 Sb (4 at 3.14 and 2 at 3.26 Å)", "Pd": "1 Ti at 2.60 Å, 4 Sb (1 at 2.68 and 3 at 2.72 Å) and 2 Hf at 2.69 Å", "Sb1": "4 Pd at 2.72 Å, 2 Hf at 3.09 Å and 2 Ti at 3.14 Å", "Sb2": "4 Pd (2 at 2.68 and 2 at 2.72 Å), 4 Hf at 3.14 Å and 1 Ti at 3.26 Å"}, "lowest_mixture_of_other_formulas": [{"formula": "Hf3Pd4Sb4", "space_group": "I-42m", "share_of_atoms": 0.667, "formation_energy_eV_per_atom": -0.753, "structure_is_from": "OQMD"}, {"formula": "Ti3Pd4Sb4", "space_group": "I-42m", "share_of_atoms": 0.333, "formation_energy_eV_per_atom": -0.656, "structure_is_from": "OQMD"}], "energy_above_that_mixture_meV_per_atom": 4}, "notes_on_the_results": {"notes": ["With a gap as narrow as this crystal's, r²SCAN can put the wrong valley lowest, as it does in Ge.", "The formation energy is relative to hcp Hf, ω-Ti (lower in r²SCAN than its usual form), fcc Pd (ferromagnetic in r²SCAN, unlike the real metal; the moments lower it by about 10 meV per atom) and rhombohedral Sb.", "No moments survive from a start with parallel spins.", "The band gap is indirect, from the zone-boundary point k = (0.5, 0.5, 0) to the zone-boundary point k = (0, 0, 1). The least direct gap lies at Γ. Here k is in the reciprocal axes of the conventional cell.", "Without spin–orbit coupling, a narrow gap in r²SCAN of a compound of Sb, Te, Hg or Tl can be too wide as well as too narrow."]}, "run_times": {"relaxation_and_ground_state": ["The learned potential PET-MAD, first guess at the structure, which DFT may not use (11 atoms): 13 s on 4 vCPUs (AMD EPYC).", "r²SCAN single point, 4 runs (11 atoms): from 13 s (75 k-points) to 27 s (6×6×6 k-mesh) on 4 vCPUs (AMD EPYC), summing to 86 s.", "r²SCAN relaxation (11 atoms, 75 k-points, 5 steps): 32 s on 4 vCPUs (AMD EPYC).", "r²SCAN single point with band energies, 2 runs (11 atoms, 5×5×5 k-mesh): 25 s (bands at 10 k-points) and 41 s (bands at 63 k-points) on 4 vCPUs (AMD EPYC).", "r²SCAN+SOC single point with band energies (11 atoms, 75 k-points, bands at 9 k-points): 24 s on 16 vCPUs (AMD EPYC).", "Together these used 20 vCPU-minutes."]}}